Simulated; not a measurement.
{"formula": "InGaAs2", "space_group": "P-4m2", "property": "band gap", "method": {"name": "HSE06, without phonons or spin–orbit coupling, but for the values that name the coupling", "program": "dft"}, "notes": ["The change that spin–orbit coupling makes to the gap is from HSE06 made self-consistent with it.", "In our tests on 16 gaps under 4 eV, HSE06 with the coupling was 0.2 eV narrower than measured on average, and it can be 1 eV narrower in an ionic crystal."], "caution": "The crystal's structure or ground state is in some doubt; see the notes after the results.", "values": {"band_gap_eV": 0.71, "gap_type": "direct", "valence_top_at": "Γ", "conduction_bottom_at": "Γ", "least_direct_gap_eV": 0.71, "band_gap_with_spin_orbit_eV": 0.58, "least_direct_gap_with_spin_orbit_eV": 0.58}, "measured": ["Measured on Ga0.5In0.5As (alloy, F-43m): band gap 0.72 eV (polycrystal, 300 K, direct, n = 5e16 to 2.5e18 cm-3, photoconductivity).", "Measured on Ga0.5In0.5As (alloy, F-43m): band gap 0.75 eV.", "Measured on Ga0.5In0.5As (alloy): band gap 0.8 eV (polycrystal, 100 K, direct, n = 5e16 to 2.5e18 cm-3, photoconductivity)."], "structure": {"cell": {"a": 4.136, "c": 5.898}, "sites": [["In", "1a", 0, 0, 0], ["Ga", "1c", 0.5, 0.5, 0.5], ["As", "2g", 0, 0.5, 0.2702]], "relaxed_in": "r²SCAN+rVV10", "starting_structure": "a calculated one from the Materials Project"}, "ground_state": {"method": "r²SCAN+rVV10", "program": "dft", "energy_above_hull_meV_per_atom": 23, "band_gap_eV": 0.35, "magnetic_order": "none"}, "notes_on_the_results": {"notes": ["The remaining notes are on the crystal's structure and ground state.", "Another structure of this formula, one from Alexandria in space group I-42d, lies 15 meV per atom below the crystal."], "on_the_method": {"known_error": "In our tests on 27 semiconductors to which it gave under 1 eV, HSE06 missed the measured gap by 0.2 eV on average."}}, "run_times": {"this_property": ["HSE06 single point with band energies (4 atoms, 245 k-points, bands at 1 k-point): 12 s on 16 vCPUs (AMD EPYC).", "r²SCAN+SOC single point with band energies (4 atoms, 108 k-points, with a search for the band edges over many further k-points): 6 s on 16 vCPUs (AMD EPYC).", "HSE06+SOC single point (4 atoms, 245 k-points): 80 s on 16 vCPUs (Intel Xeon).", "HSE06+SOC single point with band energies (4 atoms, 245 k-points, bands at 5 k-points): 3.2 min on 16 vCPUs (AMD EPYC).", "r²SCAN single point, 2 runs (4 atoms): 5 s (96 k-points) and 10 s (392 k-points) on 4 vCPUs (AMD EPYC).", "r²SCAN single point with band energies, 3 runs (4 atoms, 216 k-points): from 6 s (bands at 3 k-points) to 14 s (bands at 138 k-points) on 4 vCPUs (AMD EPYC), summing to 27 s.", "Together these used 80 vCPU-minutes."]}}